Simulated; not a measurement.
{"formula": "Rb2MoOCl5", "space_group": "I4mm", "property": "relaxed structure and formation energy", "method": {"name": "r²SCAN+U+rVV10 (U = 2.7 eV on Mo)", "program": "dft", "known_error": "On oxides and halides with a U in our tests, it missed measured formation enthalpies by 0.03 eV per atom and volumes by 2% on average. Its competing phases and elements may have used any of our builds. Put on one zero, their energies agreed within 0.13 meV per atom in nine of ten, but about one magnetic run in fifty ended in another state."}, "notes": ["A learned potential took the relaxation's first steps, and DFT finished it. No distortion of lower symmetry was looked for, except any that an order of spins or orbitals brings, so the crystal may be unstable against one.", "The hull is built from a list of measured and predicted phases of these elements, in the same method. Most of those were relaxed by a learned potential and then loosely by DFT, which in a few left the potential's cell as it was.", "The energies of the metals with a U, and of O₂, F₂ and Cl₂, each have a shift that is fitted to measured formation enthalpies.", "A label such as Cl1 counts that element's sites, in the structure's order.", "The formation energy is relative to bcc Rb, Mo's fitted energy, O₂'s fitted energy and Cl₂'s fitted energy.", "Our list of phases has no other structure of this formula, so none was compared.", "Its gap is called direct or indirect in the zone of the magnetic cell, which is twice as large as the crystal's primitive cell and folds its bands.", "r²SCAN+U+rVV10 can choose the wrong magnetic order, or give one to a crystal that really has none.", "A U can give moments to a compound with one d electron that really has none, as it does the metal SrVO₃, and VO₂, whose ions really pair."], "caution": "Some of these results are doubtful; see the notes after them.", "values": {"formation_energy_eV_per_atom": -1.778, "energy_above_hull_meV_per_atom": 0, "band_gap_eV": 2.59, "gap_is_direct": true, "least_direct_gap_eV": 2.59, "density_g_per_cm3": 3.25, "volume_Å3_per_atom": 26.16, "magnetic_order": "antiferromagnetic", "kind_of_order_is_decided_in_this_method": true, "net_moment_μB_per_formula_unit": 0.0, "dimensions_of_bonding": 3, "is_polar": true, "nearest_neighbours_Å": {"Mo–O": 1.68, "Mo–Cl": 2.41, "Rb–Cl": 3.44}, "neighbours": {"Rb": "10 Cl (4 at 3.44, 4 at 3.46 and 2 at 3.50 Å) and 2 O at 3.54 Å [RbCl₁₀O₂ cuboctahedron]", "Mo": "1 O at 1.68 Å and 5 Cl (4 at 2.41 and 1 at 2.53 Å) [MoOCl₅ octahedron, uneven bonds, angles 85 to 95°]", "O": "1 Mo at 1.68 Å and 4 Rb at 3.54 Å", "Cl1": "1 Mo at 2.53 Å and 4 Rb at 3.50 Å", "Cl2": "1 Mo at 2.41 Å and 4 Rb (2 at 3.44 and 2 at 3.46 Å)"}, "lowest_mixture_of_other_formulas": [{"formula": "Rb2MoCl6", "space_group": "Fm-3m", "share_of_atoms": 0.667, "formation_energy_eV_per_atom": -1.708, "structure_is_by_analogy": true}, {"formula": "MoO3", "space_group": "P2_1/c", "share_of_atoms": 0.148, "formation_energy_eV_per_atom": -1.882, "structure_is_from": "the Materials Project"}, {"formula": "RbCl", "space_group": "Pm-3m", "share_of_atoms": 0.111, "formation_energy_eV_per_atom": -2.226, "structure_is_from": "the Materials Project"}, {"formula": "RbCl3", "space_group": "Pnma", "share_of_atoms": 0.074, "formation_energy_eV_per_atom": -1.216, "structure_is_by_analogy": true}], "energy_above_that_mixture_meV_per_atom": -23}, "structure": {"cell": {"a": 7.006, "c": 9.593}, "sites": [["Rb", "4b", 0, 0.5, 0], ["Mo", "2a", 0, 0, 0.2285], ["O", "2a", 0, 0, 0.0531], ["Cl", "2a", 0, 0, 0.4925], ["Cl", "8c", 0.2422, 0.2422, 0.2515]], "relaxed_in": "r²SCAN+U+rVV10 (U = 2.7 eV on Mo)", "before_relaxation": {"source": "a calculated one from the Alexandria database", "space_group": "I4mm", "cell": {"a": 7.292, "c": 9.979}, "sites": [["Rb", "4b", 0, 0.5, 0], ["Mo", "2a", 0, 0, 0.2332], ["O", "2a", 0, 0, 0.0604], ["Cl", "2a", 0, 0, 0.4871], ["Cl", "8c", 0.2358, 0.2358, 0.2527]]}}, "notes_on_the_results": {"notes": ["The MoO₃ in the mixture lies 24 meV per atom below a measured form, which is in space group Pnma (COD 9014987).", "The RbCl in the mixture lies 5 meV per atom below its usual form, which is in space group Fm-3m (COD 9009736).", "The relaxed crystal is itself among the listed phases, one from Alexandria.", "Occupations of the d shells' natural orbitals, out of 1 for each spin, with U = 2.7 eV on Mo: Mo, majority 0.99, 0.46, 0.42, 0.38 × 2 and minority 0.42, 0.41, 0.32 × 2, 0.17.", "The electrons with a U may settle in several states, and this is the lowest that a search found in this cell.", "The gap in r²SCAN+U+rVV10 may be too narrow, but a U on Mo or W can also open a gap in a crystal that is really a metal."]}, "run_times": {"relaxation_and_ground_state": ["The learned potential PET-MAD, first guess at the structure, which DFT may not use (9 atoms): 15 s on 4 vCPUs (Intel Xeon).", "r²SCAN+U+rVV10 single point, 12 runs: from 8 s (9 atoms, 3×3×3 k-mesh, light settings) to 36 s (18 atoms, 16 k-points, spin-polarised, light settings) on 4 vCPUs (Intel Xeon), summing to 4.5 min.", "r²SCAN+U+rVV10 single point (18 atoms, 96 k-points, spin-polarised): 38 s on 16 vCPUs (Intel Xeon).", "r²SCAN+U+rVV10 search for the lowest filling of the orbitals, 2 runs (spin-polarised, light settings): 20 s (9 atoms, 2×2×2 k-mesh) and 69 s (18 atoms, 8 k-points) on 4 vCPUs (Intel Xeon).", "r²SCAN+U+rVV10 relaxation (9 atoms, 75 k-points, spin-polarised, 7 steps): 13 s on 16 vCPUs (Intel Xeon).", "r²SCAN+U+rVV10 single point with band energies, 2 runs (18 atoms, 96 k-points, spin-polarised): 38 s (bands at 21 k-points) and 82 s (bands at 42 k-points) on 16 vCPUs (Intel Xeon).", "Together these used 70 vCPU-minutes."]}}